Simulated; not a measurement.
{"formula": "MgGa2SiAs4", "space_group": "I-42m", "property": "point defect", "of": {"defect": "Tm on Mg's site"}, "method": {"name": "HSE06 supercell at one k-point, with the atoms held where r²SCAN left them after a search in PBEsol, and corrected for its size, with the 4f electrons of Tm held in the core, as many as Tm³⁺ has", "program": "VASP 6.6.1, with our DFT code for the band gap and the permittivities, and pydefect 0.10.1 for the correction", "known_error": "This sort of defect wasn't checked systematically, but donors' levels deeper than 0.1 eV were 0.3 eV from measured ones on average, and anion vacancies' 0.5 eV; any level at which the 4f shell of Tm gains or loses an electron is missing, and so is any charge that needs one."}, "notes": ["Charges from +1 to −1 were calculated, in a supercell of 48 atoms whose images lie 10.7 Å apart. There, at one mean-value k-point, away from Γ, VASP relaxed eleven defect structures with PBEsol, and then, with r²SCAN, the best at each charge that the defect held. A relaxation stops, often at its first step in the second functional, once it is predicted to gain under 4 meV more in the first or 8 meV in the second, and that gain is counted. One that runs out of steps may have up to 50 meV left. The size correction (after Kumagai and Oba) uses a static permittivity of 12.5.", "The 4f electrons of Tm are held in the core, so any band edge, level or trapping that they would bring is left out.", "Only the nearest neighbours are listed, so longer bonds may be left out.", "A shallow level's depth isn't the hybrid's own, since the model takes its mass and permittivity from the study in r²SCAN.", "The remaining notes are on the crystal's structure and ground state.", "The gap in r²SCAN is typically 20 to 30% too narrow, by our tests."], "structure": {"cell": {"a": 5.769, "c": 11.111}, "sites": [["Mg", "2a", 0, 0, 0], ["Ga", "4d", 0, 0.5, 0.25], ["Si", "2b", 0, 0, 0.5], ["As", "8i", 0.2341, 0.2341, 0.3751]], "relaxed_in": "r²SCAN", "starting_structure": "a calculated one from the Alexandria database"}, "values": {"host_band_gap_eV": 1.55, "stable_charges": [1, 0], "transition_levels": [{"charges": "+1/0", "above_valence_band_eV": 1.54, "below_conduction_band_eV": 0.01, "kind": "shallow donor"}]}, "ground_state": {"method": "r²SCAN", "program": "our DFT code", "energy_above_hull_meV_per_atom": 14, "magnetic_order": "none"}, "notes_on_the_results": {"notes": ["VASP then ran HSE06 on two of the defect's structures and on the perfect cell, with the atoms held. Those are the states that were stable in r²SCAN or might become so, and the hybrid hasn't tested any other charge. The valence-band top is the perfect cell's highest level, moved by r²SCAN's step from its k-point to the true top, and the gap of 1.6 eV is HSE06's by our DFT code.", "As the Fermi level rises through the gap, the defect's charge goes from +1 to 0. (+1/0) is shallow: no deeper state of its electron was found, and a hydrogen-like model with a calculated band mass of 0.12 free-electron masses binds it by roughly 0.011 eV. No negative state was found to be stable in the gap.", "Counting from the valence-band top, the study from r²SCAN's energies, in the same gap, has (+1/0) shallow, about 0.011 eV from the conduction-band bottom by a hydrogen-like model.", "At a charge of +1, it has 4 As at 2.71 Å, where Mg had 4 As at 2.58 Å."]}, "run_times": {"this_property": ["Our DFT code, r²SCAN single point (8 atoms, 75 k-points): 7 s on 4 vCPUs (AMD EPYC).", "Our DFT code, HSE06 single point with band energies (8 atoms, 75 k-points, bands at 2 k-points): 46 s on 16 vCPUs (AMD EPYC).", "Our DFT code, r²SCAN single point with band energies (8 atoms, 5×5×5 k-mesh, bands at 4 k-points): 8 s on 4 vCPUs (AMD EPYC).", "Our DFT code, r²SCAN DFPT Γ-point phonons, permittivity and Born charges with their ground state (8 atoms, 147 k-points, 8×8×8 k-mesh for the density and further k-points of its own for the field's response): 46 s on 16 vCPUs (AMD EPYC).", "pydefect, finite-size charge corrections, 12 runs: 2 s each on 4 vCPUs (AMD EPYC), summing to 24 s.", "Its runs, timed or not, include those on the perfect crystal, and the semilocal search for the defect's structures."]}}